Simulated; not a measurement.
{"formula": "K3MnH5", "space_group": "I4/mcm", "property": "electric field gradients and quadrupole couplings", "method": {"name": "r²SCAN", "program": "dft", "known_error": "In our tests on 74 crystals, none a known magnet or with a U, 83 quadrupole couplings lay typically 10% from the measured ones, but small ones can be far off, and in four salts with nearly degenerate d orbitals Fe's Mössbauer splittings were mostly 1.6 to 3 times too large."}, "notes": ["The gradients are for atoms at rest. Vzz is the tensor's principal value of largest size. A coupling is the size of eQVzz/h, for the isotope's tabulated quadrupole moment Q (Stone, IAEA, INDC(NDS)-0833, 2021). A site's number counts its element's sites in the structure's order.", "The gradients are those of the magnetic state, whose order, uneven filling of the orbitals or slight distortion can give a site a gradient or an asymmetry that the structure's symmetry forbids. Where it makes a site's atoms differ, the largest is given. An NQR line leaves out the hyperfine field of that order, which would split it.", "Our tests had no ²H.", "The remaining notes are on the crystal's structure and ground state.", "r²SCAN can choose the wrong magnetic order, or give one to a crystal that really has none."], "caution": "The crystal's structure or ground state is in some doubt; see the notes after the results.", "structure": {"cell": {"a": 7.532, "c": 11.615}, "sites": [["K", "4a", 0, 0, 0.25], ["K", "8h", 0.182, 0.682, 0], ["Mn", "4b", 0, 0.5, 0.25], ["H", "4c", 0, 0, 0], ["H", "16l", 0.1297, 0.6297, 0.3434]], "relaxed_in": "r²SCAN", "starting_structure": "a calculated one from the Materials Project"}, "values": {"sites": {"K1": {"Vzz_1e21_V_per_m2": -1.24, "asymmetry": 0.0, "isotope": "39K", "quadrupole_coupling_size_MHz": 1.8, "highest_NQR_line_MHz": 0.902}, "K2": {"Vzz_1e21_V_per_m2": -1.65, "asymmetry": 0.21, "isotope": "39K", "quadrupole_coupling_size_MHz": 2.41, "highest_NQR_line_MHz": 1.21}, "Mn": {"Vzz_1e21_V_per_m2": -2.21, "asymmetry": 0.0, "Vzz_axis": "along c", "isotope": "55Mn", "quadrupole_coupling_size_MHz": 17.6, "highest_NQR_line_MHz": 5.28}, "H1": {"Vzz_1e21_V_per_m2": -0.036, "asymmetry": 0.0, "isotope": "2H", "quadrupole_coupling_size_MHz": 0.0025, "highest_NQR_line_MHz": 0.0019}, "H2": {"Vzz_1e21_V_per_m2": 0.65, "asymmetry": 0.01, "isotope": "2H", "quadrupole_coupling_size_MHz": 0.045, "highest_NQR_line_MHz": 0.034}}}, "ground_state": {"method": "r²SCAN", "program": "dft", "energy_above_hull_meV_per_atom": 0, "magnetic_order": "antiferromagnetic"}, "notes_on_the_results": {"notes": ["By Löwdin's projections, Mn's d orbitals hold 5.32 electrons, and dxy + dx²−y² − (dxz + dyz)/2 − dz² is −0.03, with z along the axis of Vzz. These counts move charge from anions to cations, so they compare only between sites with like neighbours, and to about 0.03 electron. A positive imbalance makes Vzz more positive, but uneven p orbitals, which aren't counted, often outweigh it.", "The remaining notes are on the crystal's structure and ground state.", "Without a U, the gap in r²SCAN of a compound with moments on an open d shell can be several times too narrow."]}, "run_times": {"this_property": ["r²SCAN single point with electric field gradients (18 atoms, 5×5×5 k-mesh, spin-polarised): 17 s on 16 vCPUs (AMD EPYC).", "r²SCAN single point (18 atoms, 5×5×5 k-mesh, spin-polarised): 17 s on 16 vCPUs (AMD EPYC).", "Together these used 9.1 vCPU-minutes."]}}